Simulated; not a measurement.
{"formula": "C17H12MnNO4", "space_group": "P-1", "property": "refractive index and optical absorption", "method": {"name": "r²SCAN+rVV10 by independent particles, moved to HSE06's gap, without excitons, local fields, phonons or spin–orbit coupling", "program": "dft", "known_error": "In our tests on three crystals of molecules or rare-gas atoms the refractive index was 6 to 9% too high, partly because their relaxed cells are denser than the measured ones."}, "notes": ["The onsets rest on HSE06's gap, which is too narrow in such crystals, and leave out excitons, which lower a real edge and so take back much of that error, or reverse it. In our two tests, that gap lay 0.3 and 0.4 eV above the measured edge of absorption.", "Coordinates of k are in the reciprocal axes of the conventional cell.", "The remaining notes are on the crystal's structure and ground state.", "In a crystal of molecules, the gap in r²SCAN+rVV10 was typically 35 to 45% narrower than by G₀W₀ in our tests."], "values": {"refractive_index_at_long_wavelengths": 1.87, "electronic_permittivity": 3.5, "refractive_index_at_589_nm": 1.95, "refractive_index_at_589_nm_by_polarisation": {"at 25° from a": 1.72, "at 20° from b": 1.98, "at 36° from c": 2.12}, "birefringence_at_long_wavelengths": 0.335, "birefringence_at_589_nm": 0.402, "abbe_number": 14, "onset_of_direct_absorption_at_1_per_μm_eV": 3.35, "onset_above_band_gap_eV": 0.01, "onset_of_direct_absorption_at_10_per_μm_eV": 3.4, "direct_absorption_at_589_nm_per_μm": 0, "efficiency_of_an_ideal_solar_cell_0.5_μm_thick_by_direct_absorption_percent": 1.7}, "structure": {"cell": {"a": 7.41, "b": 9.357, "c": 11.104, "alpha": 103.68, "beta": 101.25, "gamma": 98.83}, "sites": [["N", "2i", 0.1689, 0.2701, 0.0633], ["H", "2i", 0.0825, 0.6791, 0.4469], ["H", "2i", 0.1205, 0.4339, 0.7704], ["H", "2i", 0.2702, 0.9413, 0.5027], ["H", "2i", 0.2698, 0.0782, 0.3391], ["H", "2i", 0.252, 0.4822, 0.5405], ["H", "2i", 0.2877, 0.3963, 0.9602], ["H", "2i", 0.2941, 0.565, 0.1764], ["H", "2i", 0.2695, 0.234, 0.5767], ["H", "2i", 0.3377, 0.7587, 0.6328], ["H", "2i", 0.3904, 0.1269, 0.18], ["H", "2i", 0.458, 0.2134, 0.6933], ["H", "2i", 0.4951, 0.2379, 0.5468], ["Mn", "2i", 0.0637, 0.8639, 0.9131], ["C", "2i", -0.0094, 0.2329, 0.2516], ["C", "2i", 0.0302, 0.2477, 0.8415], ["C", "2i", 0.029, 0.3239, 0.7466], ["C", "2i", 0.0822, 0.7401, 0.3755], ["C", "2i", 0.0856, 0.8975, 0.1878], ["C", "2i", 0.1692, 0.3113, 0.9604], ["C", "2i", 0.1873, 0.8865, 0.4059], ["C", "2i", 0.2084, 0.7376, 0.9474], ["C", "2i", 0.1885, 0.9645, 0.3142], ["C", "2i", 0.2654, 0.9809, 0.8938], ["C", "2i", 0.3263, 0.339, 0.169], ["C", "2i", 0.3762, 0.4949, 0.2187], ["C", "2i", 0.3698, 0.5323, 0.6227], ["C", "2i", 0.4192, 0.6875, 0.6738], ["C", "2i", 0.4198, 0.2717, 0.6208], ["C", "2i", 0.4289, 0.2471, 0.2222], ["C", "2i", 0.4712, 0.4391, 0.6764], ["O", "2i", 0.0251, 0.3002, 0.3577], ["O", "2i", 0.0925, 0.9724, 0.0996], ["O", "2i", 0.3073, 0.6582, 0.9695], ["O", "2i", 0.3951, 0.0497, 0.8755]], "relaxed_in": "r²SCAN+rVV10", "starting_structure": "a measured one from the Crystallography Open Database"}, "ground_state": {"method": "r²SCAN+rVV10", "program": "dft", "energy_above_hull_meV_per_atom": 246, "magnetic_order": "none"}, "notes_on_the_results": {"notes": ["Every transition is moved up by 0.92 eV, which makes the least direct gap 3.35 eV, as in HSE06. That is also its band gap, to within 0.02 eV.", "The transition across r²SCAN+rVV10's least direct gap, at the zone-boundary point k = (0, 0.5, −0.5), is forbidden or nearly so: its Kane energy 2|p|²/m is under 0.01 eV. The first transition at that point whose mean Kane energy is 1 eV or more lies 1.61 eV higher. But absorption is strong just above that gap, so the transition across the least direct gap doesn't describe the edge.", "Some polarisation reaches 1 per μm at 3.35 eV, and at 3.95 eV all of them do, a spread of 0.60 eV. The first polarisation lies nearly perpendicular to the ab plane and the last at 40° from b, 88° apart. In between, the strongest absorption falls back to 0.12 per μm, at 3.76 eV.", "Up to 10 eV, the mean ε₂, smoothed by 0.1 eV, has peaks of 3.0 at 4.4 eV, 3.2 at 5.0 eV and 5.5 at 6.1 eV.", "The remaining notes are on the crystal's structure and ground state.", "Its volume ends 6% smaller than in the measured structure from which it began. The calculation leaves out thermal and zero-point expansion."]}, "run_times": {"this_property": ["HSE06 single point with band energies (70 atoms, 12 k-points, bands at 5 k-points): 40 s on 32 vCPUs (Intel Xeon).", "r²SCAN+rVV10 single point with independent-particle optics (70 atoms, 30 k-points, 306 bands, k·p interpolation between the k-points): 69 s on 16 vCPUs (Intel Xeon).", "r²SCAN+rVV10 single point with independent-particle optics (70 atoms, 30 k-points, 1 k-point for the optics, 101 empty bands): 53 s on 16 vCPUs (Intel Xeon).", "Together these used 54 vCPU-minutes."]}}